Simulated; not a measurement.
{"formula": "ZnBeTe2", "space_group": "Cm", "property": "phonon spectrum", "method": {"name": "harmonic phonons by finite displacements in r²SCAN+rVV10", "program": "The DFT code for the forces and phonopy 4.13 for the interpolation, with our own scripts for the force constants and sums", "known_error": "In our tests of r²SCAN on insulators without moments, the highest optical frequency at Γ, without any longitudinal shift, was typically 1.3% from the measured one (91 crystals) and the entropy at 298 K 1.2% (62), with nine in ten within about 6 and 4%, but one soft polar mode was 30% too low."}, "notes": ["The force constants are from frozen waves at 6 distinct wavevectors, on a superlattice that is at least 8 Å across.", "The LO–TO splitting is from Born charges and ε∞ found by perturbation theory with r²SCAN.", "The optical frequencies at Γ are without the shift of the longitudinal modes.", "On a superlattice under 10 Å across the displacements may be off by 5% or more, since it has few of the long waves on which they rest.", "The sums over the modes are given whether or not the crystal survives to each temperature, and leave out anharmonicity and thermal expansion.", "An instability between the calculated wavevectors could be missed, as could a weak one to a uniform strain.", "The Debye temperature is that of a Debye spectrum with the same mean frequency, and can lie far from the usual one, which rests on the sound waves.", "The dispersion's lines are in the reciprocal axes of the conventional cell, and run from Γ up to the wave that doubles the primitive cell. A point with * is interpolated, which is least sure for the lowest branches, and can make a real mode imaginary. At ζ = 0 the longitudinal modes have their shift for that direction. On a superlattice under 10 Å across, a low mode with * can be off by half or more, as one was in our test of HfVGe.", "Wavevectors q are in the reciprocal axes of the conventional cell.", "The values leave out spin–orbit coupling.", "The remaining notes are on the crystal's structure and ground state.", "The gap in r²SCAN+rVV10 is typically 20 to 30% too narrow, by our tests.", "With spin–orbit coupling a gap in r²SCAN+rVV10 is usually too narrow, so it needn't be nearer the real one than the gap without."], "values": {"has_imaginary_modes": false, "highest_frequency_cm-1": 482, "optical_frequencies_at_gamma_cm-1": [47, 53, 68, 72, 73, 76, 143, 150, 154, 185, 186, 188, 193, 196, 201, 384, 404, 414, 429, 456, 470], "highest_longitudinal_frequency_at_gamma_cm-1": 482, "frequencies_at_zone_boundary_cm-1": {"q = (1, 0, 0)": [40, 41, 42, 43, 57, 78, 79, 94, 104, 111, 133, 145, 185, 186, 192, 193, 201, 205, 384, 417, 420, 436, 449, 460], "q = (1, 0, 1/2)": [44, 52, 54, 55, 63, 79, 85, 96, 102, 106, 133, 134, 183, 186, 192, 192, 202, 206, 378, 413, 414, 422, 445, 474], "q = (0, 0, 1/2)": [47, 48, 48, 63, 63, 80, 88, 93, 100, 107, 131, 135, 183, 185, 192, 193, 198, 215, 381, 399, 411, 417, 447, 482], "q = (1/2, 1/2, 1/2)": [51, 62, 63, 66, 69, 79, 88, 106, 129, 140, 149, 150, 183, 189, 191, 194, 199, 202, 372, 391, 418, 434, 452, 462], "q = (1/2, 1/2, 0)": [58, 70, 79, 82, 86, 91, 97, 106, 127, 129, 138, 139, 182, 186, 191, 194, 199, 206, 371, 390, 411, 430, 434, 452]}, "dispersion_cm-1": {"(ζ, 0, 0)": {"ζ = 0": [0, 0, 0, 47, 53, 68, 72, 74, 76, 143, 150, 154, 185, 187, 189, 193, 198, 207, 384, 414, 420, 431, 462, 471], "ζ = 1/4*": [13, 13, 29, 46, 52, 66, 70, 77, 80, 141, 148, 152, 185, 187, 190, 193, 199, 207, 384, 414, 419, 432, 460, 470], "ζ = 1/2*": [24, 25, 46, 51, 57, 62, 73, 78, 89, 134, 143, 149, 185, 186, 191, 193, 200, 206, 384, 416, 419, 434, 456, 466], "ζ = 3/4*": [34, 35, 44, 48, 58, 75, 78, 83, 97, 123, 136, 146, 185, 186, 192, 193, 200, 205, 384, 417, 420, 436, 451, 462], "ζ = 1": [40, 41, 42, 43, 57, 78, 79, 94, 104, 111, 133, 145, 185, 186, 192, 193, 201, 205, 384, 417, 420, 436, 449, 460]}, "(0, ζ, 0)": {"ζ = 0": [0, 0, 0, 47, 53, 69, 72, 73, 76, 143, 150, 154, 186, 186, 188, 196, 199, 201, 388, 404, 429, 435, 456, 470], "ζ = 1/4*": [40, 42, 59, 66, 70, 76, 82, 102, 106, 138, 145, 147, 184, 185, 189, 192, 202, 204, 390, 401, 416, 436, 441, 453], "ζ = 1/2*": [61, 65, 79, 84, 86, 91, 96, 109, 121, 133, 139, 139, 181, 188, 191, 194, 199, 206, 370, 391, 411, 429, 434, 451], "ζ = 3/4*": [56, 59, 66, 68, 82, 91, 96, 101, 111, 114, 130, 136, 182, 184, 194, 198, 199, 203, 385, 409, 417, 425, 438, 454], "ζ = 1": [40, 41, 42, 43, 57, 78, 79, 94, 104, 111, 133, 145, 185, 186, 192, 193, 201, 205, 384, 417, 420, 436, 449, 460]}, "(0, 0, ζ)": {"ζ = 0": [0, 0, 0, 47, 53, 68, 72, 73, 76, 143, 150, 154, 185, 187, 191, 193, 196, 211, 384, 404, 414, 429, 460, 482], "ζ = 1/8*": [15, 15, 28, 48, 58, 68, 71, 76, 77, 142, 147, 151, 185, 187, 192, 193, 195, 212, 384, 403, 413, 428, 458, 482], "ζ = 1/4*": [28, 30, 50, 55, 66, 68, 72, 78, 83, 135, 140, 145, 184, 187, 192, 194, 195, 213, 383, 402, 412, 424, 453, 482], "ζ = 3/8*": [40, 42, 51, 64, 66, 78, 79, 83, 92, 122, 134, 138, 184, 186, 192, 194, 197, 214, 382, 400, 411, 419, 449, 482], "ζ = 1/2": [47, 48, 48, 63, 63, 80, 88, 93, 100, 107, 131, 135, 183, 185, 192, 193, 198, 215, 381, 399, 411, 417, 447, 482]}}, "density_of_states": {"bin_width_cm-1": 25, "percent_of_modes": [0, 4, 15, 13, 6, 12, 0, 19, 6, 0, 0, 0, 0, 0, 1, 5, 7, 7, 4, 0]}, "mean_frequency_cm-1": 199, "mean_frequency_by_element_cm-1": {"Zn": 150, "Be": 410, "Te": 118}, "debye_temperature_of_the_mean_frequency_K": 382, "widest_gap_cm-1": 155, "branch_groups": [{"branches": 12, "range_cm-1": [0, 154], "kinetic_energy_percent": {"Te": 80, "Zn": 18}}, {"branches": 6, "range_cm-1": [181, 215], "kinetic_energy_percent": {"Zn": 63, "Te": 37}}, {"branches": 6, "range_cm-1": [370, 482], "kinetic_energy_percent": {"Be": 96}}], "zero_point_energy_meV_per_atom": 37.0, "vibrational_free_energy_meV_per_atom": {"50 K": 36, "100 K": 32, "200 K": 12, "298 K": -18, "600 K": -152, "1000 K": -387}, "vibrational_entropy_J_per_K_mol_atoms": {"50 K": 4.8, "100 K": 12.7, "200 K": 25.0, "298 K": 33.5, "600 K": 50.0, "1000 K": 62.5}, "isochoric_heat_capacity_J_per_K_mol_atoms": {"50 K": 8.2, "100 K": 14.7, "200 K": 20.4, "298 K": 22.5, "600 K": 24.3, "1000 K": 24.7}, "isochoric_specific_heat_at_298_K_J_per_g_K": 0.273, "mean_on_site_force_constant_N_per_m": {"Zn": 101, "Be": 92, "Te": 134}, "rms_displacement_along_one_axis_at_298_K_Å": {"Zn": 0.114, "Be": 0.111, "Te": 0.096}, "rms_displacement_along_one_axis_at_0_K_Å": {"Zn": 0.048, "Be": 0.072, "Te": 0.038}, "rms_displacement_by_axis_at_298_K_Å": {"Zn": {"a": 0.113, "b": 0.117, "c": 0.112}, "Be": {"a": 0.109, "b": 0.112, "c": 0.112}, "Te": {"a": 0.094, "b": 0.098, "c": 0.097}}}, "structure": {"cell": {"a": 15.374, "b": 4.125, "c": 7.168, "beta": 117.48}, "sites": [["Zn", "2a", 0, 0, 0], ["Zn", "2a", 0.2434, 0, 0.9112], ["Be", "2a", 0.4943, 0, 0.4907], ["Be", "2a", 0.7498, 0, 0.418], ["Te", "2a", 0.0524, 0, 0.7021], ["Te", "2a", 0.3114, 0, 0.3216], ["Te", "2a", 0.568, 0, 0.2485], ["Te", "2a", 0.8093, 0, 0.7967]], "relaxed_in": "r²SCAN+rVV10", "starting_structure": "a calculated one from the Alexandria database"}, "ground_state": {"method": "r²SCAN+rVV10", "program": "dft", "energy_above_hull_meV_per_atom": 27, "magnetic_order": "none"}, "notes_on_the_results": {"notes": ["The zone's boundary is listed only where a wave doubles the cell. The softest mode there has 68% of its kinetic energy on Te and 31% on Zn, and moves the atoms mostly along b."]}, "run_times": {"this_property": ["r²SCAN+rVV10 single point, 33 runs (8 atoms, 128 k-points): 27 to 40 s each on 4 vCPUs (Intel Xeon), summing to 16 min.", "r²SCAN+rVV10 single point, 98 runs (16 atoms, 64 k-points): 8 to 38 s each on 16 vCPUs, summing to 35 min.", "r²SCAN DFPT permittivity and Born charges with their ground state (8 atoms, 80 k-points, further k-points of its own for the field's response): 51 s on 16 vCPUs (Intel Xeon).", "phonopy, phonon spectrum and thermal properties from given force constants (8 atoms): 2 s on 4 vCPUs (AMD EPYC).", "phonopy, phonon density of states from given force constants (8 atoms): 1 s on 4 vCPUs (AMD EPYC).", "phonopy, phonon dispersion from given force constants (8 atoms): 1 s on 4 vCPUs (AMD EPYC).", "Together these used 11 vCPU-hours."]}}